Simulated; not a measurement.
{"material": "amorphous SiO₂/largely crystalline HfO₂ with an oxide layer of 75% Zr and 25% Ti", "family": "dipole layers between amorphous silica and largely crystalline hafnia", "design": {"dopant": "Zr", "codopant": "Ti", "share": 25}, "added_cations_1e14_per_cm2": {"Ti": 1.81, "Zr": 5.44}, "method": "Learned potentials made this structure. NEP89 quenched the two films, and PET-MAD relaxed them, and then, with every mass set to 25 u, melted the middle of the stack at 5000 K, held it at 3200 K for 4.5 ps, cooled it to 1400 K in 9 ps and then to 100 K, and relaxed it. r²SCAN at 500 eV (PAW, Γ point, dipole correction) then relaxed it for up to 12 steps, towards 0.12 eV/Å. Atoms tagged 0 stayed where the potentials put them, and those tagged 2 moved as one body. The undoped stacks' and crystalline oxides' values were calculated beforehand in the DFT code, with the same PAW files. A threshold shift is the vacuum step of a blank, which is the same stack with a layer of HfO₂, less this stack's.", "check_against_measurements": "This method missed its check: for six elements, differences between mean shifts were 0.32 V off, where 0.25 was allowed and predicting no change gives 0.44. That supports a large change's direction, and not its size. The other quantities are unchecked. Measured with Ti alone, in other stacks: about +0.25 V for 1 nm of its oxide (Maeng et al., Applied Physics Letters 96, 082905, 2010). No measured shift was compared for Zr.", "limits": "There is no silicon channel, gate metal or fixed charge, and the layer was put at the interface by hand. The potentials have no explicit long-range electrostatics. PET-MAD's energies favour large dipoles more than r²SCAN's do, so it probably exaggerates differences between layers. The slab's free faces can set its gap. The melt's height is fixed by an assumed volume for each oxide, which the added thickness mostly repeats.", "note": "This is one small glass. Its step scatters from glass to glass by 0.6 to 1.2 V, depending on the layer, so only the mean of many is a prediction. A state's shares are as the DFT code divides it among the atoms, and another division would give other shares.", "zero_of_the_shifts": "The blank only adds HfO₂ to HfO₂, which should shift nothing, yet its vacuum step lies 0.26 ± 0.05 V from that of the stack with no layer, for an unknown cause. So the zero of these shifts is unsure by about that much, and those from the blank were mostly more negative than the measured ones. This layer's mean shift is negative from the blank and positive from the stack with no layer, so the calculation doesn't show which way it moves a threshold.", "threshold_shift_of_all_cells_V": {"mean": -0.047, "standard_error": 0.061, "cells": 127, "mean_from_the_stack_with_no_layer": 0.218}, "r2SCAN": {"vacuum_step_hafnia_less_silica_eV": -0.887, "slab_gap_eV": 3.054, "highest_filled_state_shares": {"Si": 0.0, "O": 0.95, "Hf": 0.05, "Zr": 0.0, "Ti": 0.0}, "lowest_empty_state_shares": {"Si": 0.0, "O": 0.21, "Hf": 0.03, "Zr": 0.04, "Ti": 0.72}, "threshold_shift_V": -0.897, "largest_force_left_eV_per_angstrom": 0.1, "dopants": {"Ti": {"effective_coordination_number": 4.48, "oxygen_bond_angstrom": 1.897, "share_of_its_oxygens_on_Si": 0.11, "share_of_its_oxygens_on_Hf": 0.78}, "Zr": {"effective_coordination_number": 5.17, "oxygen_bond_angstrom": 2.082, "share_of_its_oxygens_on_Si": 0.52, "share_of_its_oxygens_on_Hf": 0.48}}, "Si_O_Si_bridges": 40, "oxygens_on_one_Si": 16, "O_O_bonds": 0}, "structure_from_the_learned_potentials": {"cell_angstrom": [10.5, 10.5, 29.0], "elements": "Si Si Si O O Si O Si O O O O O Si O Si O Si O O O Si O O Si O O O O O Si Si Si O Si Si O Si O O O O Si O Si O O O O O Si Si O O O Si Si O O O Si O O Si O O O O O O O O O O Hf O Hf Hf Hf O O Hf O O O O O O Hf Hf O Hf Hf O O Hf Hf O O Hf Hf Hf O O O Hf O Hf O Hf Hf O O O O O Hf O O Hf O O O O O O O O O O Hf O O O O O Hf O O Hf O O O Hf Zr O Zr O Zr O O O Zr O O Zr O O O O O Ti Zr O Ti O O O", "tags": "011111111000010101011101111100100011001111100111110000000001000010010111211122221121122112212122121221212111221211121122111121211211222121222221111111111111111111111111", "positions_angstrom": [[6.223, 4.49, 6.493], [6.428, 4.537, 9.572], [8.679, 3.172, 11.276], [2.18, 1.654, 11.875], [9.535, 6.318, 14.047], [1.751, 6.115, 10.106], [0.952, 5.069, 9.187], [0.67, 6.159, 14.557], [0.866, 7.33, 10.823], [4.187, 0.811, 5.842], [7.568, 8.087, 5.944], [6.368, 3.982, 8.021], [7.666, 4.291, 5.745], [5.303, 0.273, 13.901], [9.73, 7.758, 7.425], [3.216, 0.465, 11.513], [4.166, 2.169, 8.036], [8.741, 4.769, 14.008], [9.373, 4.705, 7.679], [9.772, 3.281, 10.059], [4.16, 0.071, 12.793], [2.246, 8.649, 15.435], [4.89, 8.663, 6.297], [1.294, 7.672, 14.48], [9.007, 0.844, 13.246], [7.004, 6.034, 9.974], [6.535, 8.873, 10.495], [7.15, 4.855, 13.866], [3.679, 10.112, 8.136], [10.27, 10.38, 7.153], [6.923, 9.384, 8.974], [9.988, 9.17, 8.167], [6.169, 7.696, 6.753], [6.127, 0.39, 8.318], [6.439, 7.254, 10.941], [4.264, 5.296, 11.297], [9.416, 6.224, 5.396], [9.2, 7.764, 5.89], [7.275, 3.538, 10.559], [2.647, 5.294, 11.165], [2.047, 10.257, 15.2], [2.454, 9.61, 10.97], [1.809, 8.468, 10.028], [8.571, 9.499, 8.844], [10.389, 3.931, 8.692], [7.35, 7.257, 12.288], [8.549, 1.662, 11.914], [9.23, 4.046, 12.568], [2.729, 7.245, 9.372], [8.21, 0.988, 14.694], [9.216, 4.729, 6.049], [3.746, 9.859, 6.516], [6.428, 7.874, 8.376], [5.076, 3.48, 5.887], [2.205, 9.547, 5.975], [0.645, 10.102, 5.82], [0.906, 2.618, 6.15], [0.977, 9.071, 8.787], [0.717, 1.18, 5.348], [4.923, 6.804, 11.344], [3.995, 2.358, 6.416], [5.842, 6.102, 6.455], [2.51, 2.918, 6.024], [4.596, 0.791, 8.799], [4.298, 0.899, 10.366], [0.59, 2.769, 7.77], [10.373, 3.712, 5.473], [5.912, 1.798, 13.98], [10.183, 8.895, 5.124], [9.04, 9.748, 12.96], [6.642, 3.796, 16.193], [4.87, 4.54, 9.999], [9.717, 4.573, 22.054], [7.41, 8.29, 18.975], [8.159, 4.245, 17.508], [5.422, 6.861, 17.534], [0.968, 0.438, 22.346], [6.217, 8.346, 23.443], [2.713, 3.1, 23.446], [6.217, 9.82, 22.054], [1.405, 3.108, 19.911], [10.088, 2.268, 19.654], [6.216, 1.848, 21.861], [0.942, 0.614, 20.2], [2.079, 8.826, 19.583], [4.465, 1.803, 23.819], [0.966, 1.808, 23.819], [4.578, 0.57, 20.23], [6.313, 2.54, 19.842], [9.716, 3.102, 23.446], [2.718, 9.823, 22.06], [9.685, 6.704, 19.62], [6.213, 3.099, 23.445], [5.957, 1.459, 18.235], [0.967, 7.056, 23.819], [9.72, 8.351, 23.448], [4.598, 4.728, 17.204], [2.717, 1.85, 21.86], [3.1, 6.012, 18.156], [4.466, 0.436, 22.345], [4.464, 5.685, 22.339], [6.133, 9.961, 19.155], [6.22, 7.097, 21.857], [4.428, 5.736, 20.269], [7.962, 1.804, 23.817], [9.8, 1.172, 16.024], [6.27, 4.563, 18.599], [2.862, 1.562, 19.749], [7.967, 7.053, 23.812], [0.966, 5.69, 22.343], [6.19, 6.625, 19.557], [0.962, 4.25, 23.872], [4.131, 3.181, 19.646], [10.319, 1.085, 18.06], [1.944, 8.503, 17.053], [4.465, 4.244, 23.867], [0.89, 9.797, 18.359], [0.905, 5.778, 20.125], [9.722, 1.852, 21.862], [2.717, 8.349, 23.446], [3.143, 2.56, 14.285], [4.603, 9.412, 17.675], [7.602, 7.816, 15.744], [7.529, 0.654, 20.157], [7.965, 4.246, 23.868], [7.977, 5.91, 20.294], [9.719, 9.823, 22.059], [5.025, 8.321, 19.865], [0.837, 5.775, 16.134], [6.216, 4.57, 22.054], [3.481, 7.963, 18.588], [9.906, 8.478, 18.761], [4.468, 7.051, 23.812], [2.715, 7.1, 21.859], [9.727, 7.102, 21.86], [10.207, 3.834, 18.051], [7.965, 5.685, 22.341], [1.022, 2.406, 15.79], [2.713, 4.572, 22.057], [7.966, 0.435, 22.346], [4.469, 9.493, 23.87], [7.965, 9.495, 23.871], [0.969, 9.498, 23.876], [2.676, 4.749, 19.663], [5.377, 3.896, 14.284], [6.305, 9.442, 14.005], [8.058, 8.249, 13.758], [3.787, 8.172, 15.233], [1.478, 2.81, 13.404], [8.209, 3.182, 19.463], [4.443, 5.248, 15.375], [1.212, 4.836, 13.761], [3.007, 1.42, 16.039], [4.595, 4.431, 12.587], [10.441, 1.419, 13.782], [6.495, 1.654, 16.265], [9.276, 4.113, 15.407], [4.806, 0.214, 15.489], [8.776, 6.213, 17.829], [2.486, 0.792, 17.922], [7.068, 9.908, 17.119], [8.43, 8.547, 17.316], [5.516, 8.569, 16.106], [4.603, 2.677, 16.374], [0.914, 4.072, 16.731], [9.743, 9.661, 16.489], [8.337, 2.134, 16.968], [2.539, 3.805, 17.532]]}, "structure_after_r2SCAN": {"cell_angstrom": [10.5, 10.5, 29.0], "elements": "Si Si Si O O Si O Si O O O O O Si O Si O Si O O O Si O O Si O O O O O Si Si Si O Si Si O Si O O O O Si O Si O O O O O Si Si O O O Si Si O O O Si O O Si O O O O O O O O O O Hf O Hf Hf Hf O O Hf O O O O O O Hf Hf O Hf Hf O O Hf Hf O O Hf Hf Hf O O O Hf O Hf O Hf Hf O O O O O Hf O O Hf O O O O O O O O O O Hf O O O O O Hf O O Hf O O O Hf Zr O Zr O Zr O O O Zr O O Zr O O O O O Ti Zr O Ti O O O", "tags": "011111111000010101011101111100100011001111100111110000000001000010010111211122221121122112212122121221212111221211121122111121211211222121222221111111111111111111111111", "positions_angstrom": [[6.223, 4.49, 6.493], [6.41, 4.521, 9.56], [8.66, 3.079, 11.198], [2.188, 1.527, 11.786], [9.615, 6.174, 13.908], [1.765, 6.082, 10.107], [0.961, 5.023, 9.219], [0.732, 6.033, 14.462], [0.874, 7.298, 10.796], [4.187, 0.811, 5.842], [7.568, 8.087, 5.944], [6.368, 3.982, 8.021], [7.666, 4.291, 5.745], [5.392, 0.081, 13.742], [9.73, 7.758, 7.425], [3.251, 0.363, 11.461], [4.166, 2.169, 8.036], [8.807, 4.642, 13.886], [9.373, 4.705, 7.679], [9.73, 3.216, 9.982], [4.184, -0.104, 12.711], [2.364, 8.481, 15.231], [4.89, 8.663, 6.297], [1.375, 7.521, 14.304], [9.036, 0.679, 13.047], [7.005, 6.012, 9.903], [6.553, 8.855, 10.494], [7.223, 4.733, 13.732], [3.679, 10.112, 8.136], [10.27, 10.38, 7.153], [6.922, 9.388, 8.976], [9.988, 9.17, 8.167], [6.169, 7.696, 6.753], [6.127, 0.39, 8.318], [6.463, 7.221, 10.892], [4.281, 5.29, 11.272], [9.416, 6.224, 5.396], [9.2, 7.764, 5.89], [7.241, 3.516, 10.556], [2.662, 5.3, 11.186], [2.144, 10.084, 15.008], [2.517, 9.518, 10.903], [1.818, 8.414, 9.983], [8.571, 9.499, 8.844], [10.389, 3.931, 8.692], [7.446, 7.134, 12.178], [8.515, 1.551, 11.775], [9.307, 3.901, 12.472], [2.718, 7.189, 9.318], [8.259, 0.731, 14.509], [9.216, 4.729, 6.049], [3.746, 9.859, 6.516], [6.428, 7.874, 8.376], [5.076, 3.48, 5.887], [2.205, 9.547, 5.975], [0.645, 10.102, 5.82], [0.906, 2.618, 6.15], [0.977, 9.071, 8.787], [0.717, 1.18, 5.348], [4.95, 6.792, 11.326], [3.995, 2.358, 6.416], [5.842, 6.102, 6.455], [2.51, 2.918, 6.024], [4.596, 0.791, 8.799], [4.341, 0.879, 10.364], [0.59, 2.769, 7.77], [10.373, 3.712, 5.473], [5.992, 1.607, 13.784], [10.183, 8.895, 5.124], [9.114, 9.603, 12.699], [6.744, 3.576, 16.0], [4.844, 4.558, 9.942], [9.818, 4.311, 21.811], [7.535, 8.038, 18.779], [8.27, 4.007, 17.31], [5.51, 6.606, 17.336], [1.069, 0.176, 22.104], [6.318, 8.084, 23.201], [2.814, 2.838, 23.203], [6.318, 9.558, 21.812], [1.512, 2.856, 19.673], [10.198, 2.009, 19.411], [6.317, 1.586, 21.618], [1.042, 0.369, 19.956], [2.203, 8.611, 19.365], [4.566, 1.541, 23.576], [1.068, 1.546, 23.576], [4.69, 0.335, 19.991], [6.409, 2.314, 19.617], [9.818, 2.84, 23.203], [2.819, 9.561, 21.817], [9.776, 6.487, 19.398], [6.315, 2.836, 23.203], [6.096, 1.224, 18.026], [1.068, 6.794, 23.577], [9.821, 8.089, 23.205], [4.688, 4.492, 17.043], [2.818, 1.588, 21.618], [3.17, 5.769, 17.945], [4.568, 0.174, 22.103], [4.565, 5.422, 22.096], [6.251, 9.712, 18.952], [6.321, 6.834, 21.614], [4.533, 5.481, 20.024], [8.064, 1.541, 23.574], [9.894, 0.926, 15.801], [6.381, 4.302, 18.419], [2.971, 1.322, 19.519], [8.069, 6.791, 23.57], [1.067, 5.427, 22.1], [6.302, 6.374, 19.334], [1.064, 3.988, 23.63], [4.215, 2.944, 19.347], [10.418, 0.822, 17.812], [2.079, 8.29, 16.841], [4.566, 3.982, 23.624], [1.013, 9.555, 18.141], [0.983, 5.538, 19.886], [9.824, 1.59, 21.62], [2.818, 8.086, 23.203], [3.227, 2.41, 14.127], [4.72, 9.161, 17.474], [7.657, 7.591, 15.548], [7.652, 0.383, 19.936], [8.066, 3.984, 23.626], [8.088, 5.649, 20.062], [9.82, 9.561, 21.816], [5.14, 8.076, 19.656], [0.851, 5.681, 16.046], [6.317, 4.308, 21.811], [3.596, 7.714, 18.394], [10.016, 8.251, 18.506], [4.569, 6.789, 23.57], [2.816, 6.838, 21.616], [9.828, 6.84, 21.617], [10.331, 3.584, 17.828], [8.066, 5.423, 22.099], [1.095, 2.201, 15.554], [2.815, 4.31, 21.814], [8.068, 0.172, 22.103], [4.57, 9.231, 23.628], [8.066, 9.233, 23.629], [1.07, 9.236, 23.633], [2.748, 4.513, 19.444], [5.474, 3.706, 14.132], [6.393, 9.259, 13.822], [8.199, 8.117, 13.614], [3.892, 7.979, 14.99], [1.515, 2.667, 13.319], [8.324, 2.913, 19.235], [4.508, 5.019, 15.226], [1.288, 4.678, 13.739], [3.101, 1.251, 15.849], [4.66, 4.368, 12.499], [10.458, 1.258, 13.595], [6.606, 1.437, 16.072], [9.366, 3.96, 15.258], [4.916, 0.019, 15.33], [8.859, 5.967, 17.62], [2.594, 0.569, 17.698], [7.185, 9.674, 16.924], [8.526, 8.32, 17.101], [5.609, 8.341, 15.895], [4.718, 2.461, 16.205], [0.979, 3.907, 16.481], [9.811, 9.401, 16.19], [8.455, 1.918, 16.737], [2.596, 3.578, 17.266]]}, "run_times": ["melt and quench of 2 cells with the learned potential PET-MAD, 64 runs (168 atoms): 2,771 to 4,837 s each on 4 vCPUs (AMD EPYC, Intel Xeon).", "r²SCAN relaxation, 128 runs (168 atoms): 106 to 725 s each on 16 vCPUs (AMD EPYC, Intel Xeon).", "HSE06 single point, 4 runs (168 atoms): 511 to 561 s each on 16 vCPUs (AMD EPYC)."]}